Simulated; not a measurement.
{"formula": "Cs2GdScSe4", "space_group": "P-3m1", "property": "refractive index and optical absorption", "method": {"name": "r²SCAN+rVV10 by independent particles, moved to HSE06's gap, without excitons, local fields, phonons or spin–orbit coupling", "program": "dft", "known_error": "We have no test on magnets, and in our tests on 54 other crystals with direct gaps over 1.2 eV, it missed the refractive index measured below the gap by 3% on average."}, "notes": ["In a magnet one shift for all transitions is crude, and those within an ion's own shell, which colour many such crystals, are missing. r²SCAN+rVV10 misplaces the f levels of Gd, so the transitions from or to them are unreliable.", "The onsets share the error of HSE06's gap. In our tests on 150 semiconductors to which it gave 1 to 4 eV, HSE06 missed the measured gap by 0.3 eV on average, and was up to about 1 eV too narrow in ionic ones.", "The remaining notes are on the crystal's structure and ground state.", "The gap in r²SCAN+rVV10 is typically 20 to 30% too narrow, by our tests.", "r²SCAN+rVV10 can choose the wrong magnetic order, or give one to a crystal that really has none."], "caution": "Some of these results are doubtful; see the notes after them.", "values": {"refractive_index_at_long_wavelengths": 2.37, "electronic_permittivity": 5.6, "refractive_index_at_589_nm": 2.56, "refractive_index_at_589_nm_by_polarisation": {"across c": 2.61, "along c": 2.45}, "birefringence_at_long_wavelengths": 0.098, "birefringence_at_589_nm": 0.157, "abbe_number": null, "onset_of_direct_absorption_at_1_per_μm_eV": 2.97, "onset_above_band_gap_eV": 0.53, "onset_of_direct_absorption_at_10_per_μm_eV": 3.1, "direct_absorption_at_589_nm_per_μm": 0, "efficiency_of_an_ideal_solar_cell_0.5_μm_thick_by_direct_absorption_percent": 5.0}, "structure": {"cell": {"a": 4.135, "c": 16.535}, "sites": [["Cs", "2d", "1/3", "2/3", 0.2555], ["Gd", "1a", 0, 0, 0], ["Sc", "1b", 0, 0, 0.5], ["Se", "2d", "1/3", "2/3", 0.586], ["Se", "2d", "1/3", "2/3", 0.9022]], "relaxed_in": "r²SCAN+rVV10", "starting_structure": "a calculated one from the Open Quantum Materials Database"}, "ground_state": {"method": "r²SCAN+rVV10", "program": "dft", "energy_above_hull_meV_per_atom": 13, "magnetic_order": "antiferromagnetic"}, "notes_on_the_results": {"notes": ["Every transition is moved up by 0.53 eV, which makes the least direct gap 2.44 eV, as in HSE06. That is also its band gap.", "The transition across r²SCAN+rVV10's least direct gap is weak: its Kane energy 2|p|²/m is 0.05 eV, as a mean over polarisations (0.07 across c and 0.00 along c). That is summed over the 4 transitions within about 0.03 eV of the lowest. The first transition at that point whose mean Kane energy is 1 eV or more lies 0.55 eV higher.", "Direct absorption that is under 1 per μm, but can still matter in a thick piece, begins at the least direct gap of 2.44 eV.", "Some polarisation reaches 1 per μm at 2.90 eV, and at 3.04 eV all of them do, a spread of 0.14 eV. By axis, it is first reached at 2.96 eV across c and 3.04 eV along c.", "Up to 9 eV, the mean ε₂, smoothed by 0.1 eV, has peaks of 6.0 at 3.6 eV, 5.8 at 4.9 eV, 6.6 at 6.3 eV and 7.1 at 7.2 eV.", "The mean index rises by 0.1955 from 656 to 486 nm, for an Abbe number of 8.0, which doesn't count, since the crystal absorbs at or near those wavelengths.", "Sunlight (AM1.5G) offers 7.0 mA/cm² above the band gap of 2.44 eV, of which a film 500 nm thick on a mirror, with no reflection at its front, absorbs 2.6. With only the radiative loss of a perfect absorber with that gap, a film's efficiency would be 5.0%.", "The order of its spins splits polarisations that the given structure makes alike, so the spread of the onsets is unsure, and the birefringence may owe something to that order."]}, "run_times": {"this_property": ["HSE06 single point with band energies (16 atoms, 18 k-points, bands at 6 k-points, spin-polarised): 2.1 min on 16 vCPUs (Intel Xeon).", "r²SCAN+rVV10 single point with independent-particle optics (16 atoms, 150 k-points, 231 bands, k·p interpolation between the k-points, spin-polarised): 3.6 min on 16 vCPUs (Intel Xeon).", "r²SCAN+rVV10 single point with independent-particle optics (16 atoms, 150 k-points, 1 k-point for the optics, 65 empty bands, spin-polarised): 85 s on 16 vCPUs (Intel Xeon).", "Together these used 1.9 vCPU-hours."]}}